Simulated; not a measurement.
{"formula": "Ba2RhCu3Sb4", "space_group": "P-4m2", "property": "optical response and colour of a metal", "method": {"name": "r²SCAN", "program": "dft", "known_error": "In our tests on 21 metals, its reflectance near 633 nm missed the measured one by 4 percentage points in the median, but by 19 to 28 in copper, TiN and AuAl₂, and in an earlier test by 38 in VN."}, "notes": ["The spectrum is that of independent particles, without local fields or spin–orbit coupling. The free electrons' damping isn't calculated, but taken as 0.1 eV. The transitions between bands are smeared by 0.1 eV, and their lifetimes, which would smooth peaks and dips, are left out.", "A reflectance is a flat surface's at normal incidence, and the colour is that of its mirror reflection in daylight. They and ε are means over polarisations. The film is free-standing and has that mean ε, and the sunlight is AM1.5G. The sphere is far smaller than the wavelength, and a value for a range is a mean over photon energy. The dip is the lowest clear local minimum from 390 to 750 nm, and its place is only rough.", "r²SCAN puts the filled d bands of Cu too high, so any transitions from them begin too low, in a true metal by some tenths of an eV.", "The lowest plasmon is taken as the first energy at which ε₁ rises through zero with an ε₂ under 2, or under 5 if that zero is sharp. The strongest peak of energy loss can lie far higher. Over 8 eV ε₁ often grazes zero, so the plasmon can be many eV wide, and another zero could have counted. Its energy hasn't been tested against measurement."], "structure": {"cell": {"a": 4.727, "c": 10.568}, "sites": [["Ba", "2g", 0, 0.5, 0.2429], ["Rh", "1a", 0, 0, 0], ["Cu", "1b", 0.5, 0.5, 0], ["Cu", "2g", 0, 0.5, 0.6252], ["Sb", "1c", 0.5, 0.5, 0.5], ["Sb", "1d", 0, 0, 0.5], ["Sb", "2g", 0, 0.5, 0.8804]], "relaxed_in": "r²SCAN", "starting_structure": "a calculated one from the Alexandria database"}, "values": {"unscreened_plasma_energy_of_free_electrons_eV": 3.61, "least_unscreened_plasma_energy_over_polarisations_eV": 1.72, "polarisation_of_plasmon_and_onset": "across c", "lowest_plasmon_eV": 12.32, "interband_onset_eV": null, "reflectance_percent": {"450 nm": 42, "550 nm": 38, "633 nm": 47, "650 nm": 50}, "permittivity_at_633_nm": {"ε1": -2.2, "ε2": 7.9}, "dip_in_reflectance": {"wavelength_nm": 550, "reflectance_percent": 38}, "interband_ε2": {"0.5 eV": 85, "0.75 eV": 45, "1 eV": 25, "1.25 eV": 14, "1.5 eV": 11, "2 eV": 7.3, "3 eV": 9.5, "5 eV": 8.1}, "plasmonic_quality_−ε1/ε2_at_633_nm": 0.28, "colour_CIELAB": {"L*": 70, "a*": 4, "b*": -1, "C*": 4}, "sunlight_absorbed_by_an_opaque_piece_percent": 44, "daylight_through_a_10_nm_film_percent": 45, "width_of_hyperbolic_range_eV": 0.0, "absorption_of_a_small_sphere_in_water_um2_per_um3": {"400 to 700 nm": 22, "700 to 1350 nm": 7.6}, "mean_interband_ε2_from_800_to_2500_nm": 31}, "ground_state": {"method": "r²SCAN", "program": "dft", "energy_above_hull_meV_per_atom": 93, "magnetic_order": "none"}, "notes_on_the_results": {"notes": ["The free electrons' plasma energy is 3.61 eV (4.3 across c and 1.7 along c). The plasmon is given for light polarised across c, where the crystal conducts best. That polarisation's ε₁ first rises through zero at 2.26 eV, but with an ε₂ of 8.4 that is too damped to count as a plasmon. The lowest zero that is sharp, or has little loss, is the plasmon at 12.32 eV.", "Up to 8 eV, the mean ε₂ of the transitions between bands has a local peak of 11 at 2.5 eV. For light polarised across c, the ε₂ of the transitions between bands is already over 1 at 0.3 eV, the lowest energy that is looked at, so no onset is given. A clear window, in which it stays under 1 just above the plasmon, is looked for only where the plasmon lies under 5 eV.", "At 633 nm, by axis, ε is −5.6 + 8.7i across c and 4.6 + 6.3i along c. Depending on the polarisation, it reflects 57% across c and 28% along c, a contrast of 30 points by the unrounded values.", "Between 0.5 and 5 eV, a small sphere of it in water absorbs with its most prominent peak at 2.11 eV, where its cross-section for each volume is 22 μm² per μm³ and ε is −2.8 + 7.8i for the polarisation that absorbs most. By 5 eV that cross-section has risen further, to 59. The sphere's plasmon needs ε₁ near −3.5 and a small ε₂.", "From 1.27 eV to 2.25 eV, ε₁ is negative for one polarisation and positive for another, and that is the widest of several such stretches. But to count as hyperbolic it has to be larger in size than ε₂ in both, and no such range is 0.05 eV wide. Within that stretch it comes nearest at 1.94 eV, where ε is −5.9 + 8.9i across c and 4.3 + 6.5i along c."]}, "run_times": {"this_property": ["r²SCAN single point with independent-particle optics (10 atoms, 256 k-points, 128-point k-mesh for the optics, 160 bands, k·p interpolation between the k-points): 2.0 min on 4 vCPUs (AMD EPYC)."]}}